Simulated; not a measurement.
{"formula": "Zr11Os4", "space_group": "Fm-3m", "property": "electric field gradients and quadrupole couplings", "method": {"name": "r²SCAN", "program": "dft", "known_error": "These runs use the DFT code's usual PAW data, as the ground state did."}, "notes": ["The gradients are for atoms at rest. Vzz is the tensor's principal value of largest size. A coupling is the size of eQVzz/h, for the isotope's tabulated quadrupole moment Q (Stone, IAEA, INDC(NDS)-0833, 2021). A site's number counts its element's sites in the structure's order.", "Spin–orbit coupling is left out, which can move the gradients at and beside Os. In our tests it moved some heavy elements' by next to nothing, and Bi's in Bi₂Se₃ by over half.", "The gradients are those of the magnetic state, whose order, uneven filling of the orbitals or slight distortion can give a site a gradient or an asymmetry that the structure's symmetry forbids. Where it makes a site's atoms differ, the largest is given. An NQR line leaves out the hyperfine field of that order, which would split it."], "caution": "Some of these results are doubtful; see the notes after them.", "values": {"sites": {"Zr1": {"Vzz_1e21_V_per_m2": -0.33, "asymmetry": 0.0, "isotope": "91Zr", "quadrupole_coupling_size_MHz": 1.42, "highest_NQR_line_MHz": 0.427}, "Zr2": {"Vzz_1e21_V_per_m2": 7.03, "asymmetry": 0.0, "isotope": "91Zr", "quadrupole_coupling_size_MHz": 29.9, "highest_NQR_line_MHz": 8.97}, "Zr3": {"Vzz_1e21_V_per_m2": -1.46, "asymmetry": 0.0, "isotope": "91Zr", "quadrupole_coupling_size_MHz": 6.2, "highest_NQR_line_MHz": 1.86}, "Os1": {"Vzz_1e21_V_per_m2": 0.0}, "Os2": {"Vzz_1e21_V_per_m2": 0.0}, "Os3": {"Vzz_1e21_V_per_m2": -27.8, "asymmetry": 0.84, "Vzz_axis": "along ⟨110⟩", "isotope": "189Os", "quadrupole_coupling_size_MHz": 579, "highest_NQR_line_MHz": 322}}}, "structure": {"cell": {"a": 13.474}, "sites": [["Zr", "24e", 0.2, 0, 0], ["Zr", "32f", 0.163, 0.163, 0.163], ["Zr", "32f", 0.3833, 0.3833, 0.3833], ["Os", "4a", 0, 0, 0], ["Os", "4b", 0.5, 0.5, 0.5], ["Os", "24d", 0, 0.25, 0.25]], "relaxed_in": "r²SCAN", "starting_structure": "a calculated one from the Materials Project"}, "ground_state": {"method": "r²SCAN", "program": "dft", "energy_above_hull_meV_per_atom": 6, "magnetic_order": "ferrimagnetic", "kind_of_order_is_decided_in_this_method": false}, "notes_on_the_results": {"notes": ["By Löwdin's projections in the DFT code, Os3's d orbitals hold 7.07 electrons, and dxy + dx²−y² − (dxz + dyz)/2 − dz² is 0.00, with z along the axis of Vzz. These counts move charge from anions to cations, so they compare only between sites with like neighbours, and to about 0.03 electron. A positive imbalance makes Vzz more positive, but uneven p orbitals, which aren't counted, often outweigh it.", "At Zr1, Zr2 and Zr3, a coarser mesh of k-points may change the gradient by up to a quarter, or by 0.04 × 10²¹ V/m² where it is small.", "We haven't compared a gradient at Os3 with measurement, so the known error doesn't cover it.", "Where the asymmetry is near 1, Vzz's sign and axis say little.", "The remaining notes are on the crystal's structure and ground state.", "The magnetic order is undecided, since the lowest states are too close to rank with confidence. DFT often gives a metal weak moments that the real one lacks, so this one's may not be real."]}, "run_times": {"this_property": ["r²SCAN single point with electric field gradients (30 atoms, 6×6×6 k-mesh, spin-polarised): 22 min on 4 vCPUs (Intel Xeon).", "r²SCAN single point with electric field gradients on a coarser k-mesh as a check (30 atoms, 5×5×5 k-mesh, spin-polarised): 7.7 min on 4 vCPUs (Intel Xeon).", "r²SCAN single point (30 atoms, 6×6×6 k-mesh, spin-polarised): 73 s on 16 vCPUs (AMD EPYC).", "Together these used 2.3 vCPU-hours."]}}